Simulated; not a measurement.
{"formula": "CeCuOTe", "space_group": "P2_1/m", "property": "band gap", "method": {"name": "HSE06, without phonons or spin–orbit coupling", "program": "dft", "known_error": "We have no test on such magnets, and in our tests on 44 magnetic insulators of 3d metals HSE06 missed the measured gap by 0.7 eV on average."}, "notes": ["Spin–orbit coupling, which is left out, splits a partly filled f shell, and may change this gap markedly.", "The remaining notes are on the crystal's structure and ground state.", "r²SCAN leaves the 4f electron of trivalent Ce at the Fermi level, which can make an insulator a metal. A partly filled 4f shell has several states in r²SCAN, and a calculation can end in one that is up to 0.1 eV per atom above the lowest.", "r²SCAN can choose the wrong magnetic order, or give one to a crystal that really has none."], "caution": "The crystal's structure or ground state is in some doubt; see the notes after the results.", "structure": {"cell": {"a": 4.149, "b": 4.136, "c": 9.338, "beta": 91.48}, "sites": [["Ce", "2e", 0.2372, 0.25, 0.3752], ["Cu", "2e", 0.7878, 0.25, 0.0011], ["O", "2e", 0.7503, 0.25, 0.4983], ["Te", "2e", 0.2685, 0.25, 0.8245]], "relaxed_in": "r²SCAN", "starting_structure": "a calculated one from the Materials Project"}, "values": {"band_gap_eV": 2.1, "gap_type": "direct", "valence_top_at": "Γ", "conduction_bottom_at": "Γ", "least_direct_gap_eV": 2.1, "band_gap_with_spin_orbit_eV": null}, "ground_state": {"method": "r²SCAN", "program": "dft", "energy_above_hull_meV_per_atom": 14, "band_gap_eV": 0.42, "band_gap_with_spin_orbit_eV": 0.39, "magnetic_order": "ferromagnetic", "kind_of_order_is_decided_in_this_method": false}, "notes_on_the_results": {"notes": ["Both edges belong to the majority spin.", "HSE06 with spin–orbit coupling isn't set up here for magnets. The change that the coupling makes in r²SCAN would leave a gap of 2.07 eV, but what it does to this partly filled shell there needn't hold in HSE06.", "The remaining notes are on the crystal's structure and ground state.", "The crystal's relaxation began in space group P4/nmm with 8 atoms in the primitive cell, and didn't keep that symmetry.", "The magnetic order is undecided, since an order that lay near or below parallel spins in rougher runs has no final run on this structure."]}, "run_times": {"this_property": ["HSE06 single point with band energies, with its SCF unconverged, 2 runs (8 atoms, 50 k-points, bands at 7 k-points, spin-polarised): 50 to 75 s each on 16 vCPUs (AMD EPYC).", "PBEsol+U single point, 3 runs (8 atoms, 18 k-points, spin-polarised): 10 s to 1.7 min each on 4 vCPUs (AMD EPYC), summing to 2.2 min.", "PBEsol+U search for the lowest filling of the orbitals (8 atoms, 18 k-points, spin-polarised, light settings): 2.9 min on 4 vCPUs (AMD EPYC).", "HSE06 single point with band energies (8 atoms, 50 k-points, bands at 7 k-points, spin-polarised): 4.5 min on 16 vCPUs (AMD EPYC).", "Together these used 2.1 vCPU-hours."]}}